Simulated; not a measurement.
{"formula": "La2IrPt3Sn4", "space_group": "P-4m2", "property": "orbital make-up of the electronic states", "method": {"name": "r²SCAN, with Löwdin's projections of the states", "program": "our DFT code", "known_error": "In our tests on 61 crystals, our DFT code and VASP agreed within 0.05 eV on a centre and 1 point on a share nine times in ten, but another choice of orbitals often changes a share by 10 to 60% of itself, and typically moves a centre by 0.1 eV, or by 0.3 for an early metal's d and 0.7 for a metal's p."}, "notes": ["Our DFT code projects the states on free atoms' orbitals, made orthogonal by Löwdin's method, and our own script averages over energy, so counts and shares are approximate.", "A shell's centre is the mean energy of the middle 80% of its filled states, over all its element's atoms, and its marks are the means around their 10% and 90% points. Its count includes its share of the bonds, so a formally empty shell has one too.", "Energies are from the Fermi level, and states are counted down to −12 eV, or −17 for La 5d, Sn 5s and Sn 5p. A shell may have gaps between its marks, so its centre is a mean and needn't be a level. Weight in a distant band can pull a mark far out, and the centre too.", "Densities of states are of both spins, and are converged to about 5%, except beside narrow peaks and in dips. Those at the Fermi level are averaged over about 0.1 eV, so beside a steep edge they take in its tail.", "The rest of the states lies in shells that aren't named, such as most elements' outer s, or in no orbital, as between the atoms. Most metals' empty p shells aren't projected on, so their neighbours' counts and shares take in part of that weight.", "The d shell of La is wide enough to take in part of the neighbours' states, so its weight in the filled states and at the Fermi level can be too high.", "The f shell of La is empty in the free atom, so its count is mixed in from other states, and its weight in the filled states and at the Fermi level depends much on the projection.", "These states are calculated without spin–orbit coupling, which would split Ir 5d, Pt 5d and Sn 5p."], "structure": {"cell": {"a": 4.571, "c": 10.77}, "sites": [["La", "2g", 0, 0.5, 0.244], ["Ir", "1a", 0, 0, 0], ["Pt", "1b", 0.5, 0.5, 0], ["Pt", "2g", 0, 0.5, 0.6303], ["Sn", "1c", 0.5, 0.5, 0.5], ["Sn", "1d", 0, 0, 0.5], ["Sn", "2g", 0, 0.5, 0.8732]], "relaxed_in": "r²SCAN", "starting_structure": "a calculated one from the Alexandria database"}, "values": {"filled_shells": {"La 5d": {"electrons_per_atom": 2.1, "centre_eV": -2.53, "lower_mark_eV": -7.2, "upper_mark_eV": -0.3}, "La 4f": {"electrons_per_atom": 0.2, "centre_eV": -1.91, "lower_mark_eV": -4.9, "upper_mark_eV": -0.2}, "Ir 5d": {"electrons_per_atom": 8.2, "centre_eV": -2.54, "lower_mark_eV": -4.5, "upper_mark_eV": -1.0}, "Pt 5d": {"electrons_per_atom": 9.0, "centre_eV": -3.73, "lower_mark_eV": -5.2, "upper_mark_eV": -2.1}, "Sn 5s": {"electrons_per_atom": 1.4, "centre_eV": -8.11, "lower_mark_eV": -10.0, "upper_mark_eV": -2.8}, "Sn 5p": {"electrons_per_atom": 2.7, "centre_eV": -3.55, "lower_mark_eV": -6.5, "upper_mark_eV": -0.7}}, "states_at_the_fermi_level_per_eV_per_atom": 0.58, "mean_states_per_eV_per_atom_in_ranges_from_the_fermi_level": {"−1.5 to 0 eV": 0.52, "−0.3 to 0 eV": 0.57, "0 to 0.3 eV": 0.63, "0 to 1.5 eV": 0.47}, "shares_at_the_fermi_level_percent": {"La 5d": 26, "Sn 5p": 25, "Ir 5d": 20, "Pt 5d": 16, "La 4f": 3, "Sn 5s": 2, "the rest": 7}, "states_at_the_fermi_level_per_eV_per_atom_of_its_element": {"La 5d": 0.76, "La 4f": 0.1, "Ir 5d": 1.17, "Pt 5d": 0.3, "Sn 5s": 0.032, "Sn 5p": 0.35}}, "ground_state": {"method": "r²SCAN", "program": "our DFT code", "energy_above_hull_meV_per_atom": 29, "magnetic_order": "none"}, "notes_on_the_results": {"notes": ["Within 1.5 eV of the Fermi level the density of states, per eV and atom and averaged over about 0.1 eV, is highest (0.65) at +0.20 eV. Within 1.5 eV of the Fermi level it is lowest (0.36) at +0.85 eV."]}, "run_times": {"this_property": ["Our DFT code, r²SCAN single point with density of states (10 atoms, 256 k-points, 1,350-point k-mesh for the density of states): 42 s on 16 vCPUs (AMD EPYC)."]}}